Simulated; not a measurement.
{"material": "YIn₃ on SiGe(110)", "family": "metallic compounds on silicon and germanium", "design": {"semiconductor": "SiGe", "face": "(110)", "contact": "YIn3"}, "name": "YIn₃ on SiGe(110)", "semiconductor": "SiGe", "semiconductor_face": "(110)", "contact": "YIn3", "contact_structure": "relaxed from COD 1539399", "contact_space_group": "Pm-3m", "spin": "none, so any magnetic order is left out", "terminating_element": null, "segregated_element": null, "method": "Periodic cells of alternating semiconductor and contact, each with two interfaces and its own orientation of the contact, which takes the strain. The learned potential PET-MAD chose each cell's endings and arrangement. Our DFT code then relaxed all but the semiconductor's middle in r²SCAN (PAW, 480 eV). A barrier joins r²SCAN's Fermi level to the bulk's HSE06 band edges through the electrostatic potential in that middle, with spin–orbit coupling in the valence edge. It and the interface energy are means of the cell's two interfaces. The interface energy is against the bulk semiconductor and the strained contact, whose strain energy is the learned potential's, at the chemical potentials given, which are in the middle of any range that is left free, and against the pure element for any added atoms. That with no reservoir has each cell at the potentials that favour it least, of those that the two crystals allow. A relaxation has settled once its forces are under 0.12 eV/Å and the next step promises under 0.03 eV, or once they are under 0.35 eV/Å and two steps have gained under 0.03 eV.", "check_against_measurements": {"summary": "This method failed its comparison with measurements on such contacts. Against published barriers of 12 compound contacts on Si and Ge, half of them sputtered nitrides and most with one reading, it was 0.30 eV off (root mean square). The difference between two contacts was 0.36 eV off, which is worse than the 0.26 eV of predicting none, and had the right sign in only 7 of 18 pairs that differ by 0.2 eV or more. Three of the nitrides, including the worst miss, had an amorphous layer at the interface, which the calculation lacks, but it fails without them too. SiGe and interface energies are unchecked. So these values are this method's, and aren't known to be a real contact's.", "properties": {}}, "notes": ["with one cell, the barrier is that of the arrangement found, and another search could give a different one", "every interface is clean and at 0 K; the search lets the outer 3 to 4 Å of each crystal mix, which for a reactive metal can take up most or all of the contact, as that may be only 11 Å thick", "the search is short and can miss the lowest arrangement, and the barriers have no image lowering or band bending", "the k-mesh is shifted to leave out the zone's centre, so states at a band's very edge aren't sampled; a negative barrier means that the Fermi level lies in the band, and its size is rough", "VASP supplied the band edges' small steps from the k-mesh to the true extrema, and the spin–orbit shift", "SiGe is an ordered crystal, which stands for the alloy with equal parts"], "electron_barrier_eV": 0.64, "hole_barrier_eV": 0.39, "hse06_band_gap_eV": 1.03, "interface_energy_J_per_m2": 0.65, "interface_energy_with_no_reservoir_J_per_m2": 1.09, "values_are": "means over the cells", "cells_without_a_result": 0, "barrier_standard_error_eV": 0.14, "barrier_standard_error_is": "from the 0.14 eV by which such a contact's cells usually scatter", "chemical_potentials_against_the_elements_eV": {"Si": 0.01, "Ge": 0.01, "Y": -1.09, "In": -0.35}, "cells": [{"contact_face": "(110)", "contact_strains_percent": [-1.9, -1.9], "area_angstrom2": 87.0, "formula": "Ge52In38Si52Y17", "electron_barrier_eV": 0.64, "hole_barrier_eV": 0.39, "interface_energy_J_per_m2": 0.65, "k_mesh": [4, 2, 1], "largest_force_eV_per_angstrom": 0.079, "relaxation_settled": true, "thickest_mixed_layer_angstrom": 0.0, "contact_atoms": 55, "contact_atoms_over_3.6_angstrom_from_the_semiconductors": 42, "structure_from_the_learned_potential": {"lattice_angstrom": [[7.841, 0.0, 0.0], [0.0, 11.089, 0.0], [1.94, -2.516, 41.379]], "species": ["In", "In", "In", "In", "In", "In", "Y", "In", "Y", "Y", "In", "Y", "Si", "Ge", "Si", "Ge", "Si", "Ge", "Ge", "Si", "Si", "Ge", "Ge", "Si", "Ge", "Si", "Ge", "Si", "Si", "Si", "Si", "Si", "Ge", "Ge", "Ge", "Ge", "Si", "Si", "Si", "Si", "Ge", "Ge", "Ge", "Ge", "Si", "Si", "Si", "Si", "Ge", "Ge", "Ge", "Ge", "Si", "Si", "Si", "Si", "Ge", "Ge", "Ge", "Ge", "Si", "Si", "Si", "Si", "Ge", "Ge", "Ge", "Ge", "Si", "Si", "Si", "Si", "Ge", "Ge", "Ge", "Ge", "Si", "Si", "Si", "Si", "Ge", "Ge", "Ge", "Ge", "Si", "Si", "Si", "Si", "Ge", "Ge", "Ge", "Ge", "Ge", "Ge", "Ge", "Ge", "Si", "Si", "Si", "Si", "Si", "Ge", "Si", "Si", "Ge", "Si", "Ge", "Ge", "Ge", "Si", "Ge", "Si", "Si", "Ge", "Ge", "Si", "Y", "Y", "Y", "In", "In", "Y", "In", "In", "In", "In", "In", "In", "In", "In", "In", "In", "Y", "Y", "Y", "In", "In", "In", "In", "In", "In", "In", "In", "In", "Y", "Y", "Y", "In", "In", "In", "In", "In", "In", "In", "In", "In", "Y", "Y", "Y"], "cartesian_positions_angstrom": [[0.032, 10.47, -15.705], [2.855, 1.305, -15.704], [5.195, 8.766, -15.605], [5.193, 3.171, -15.648], [7.718, 5.049, -15.638], [2.64, 7.01, -15.455], [2.43, 4.092, -14.15], [7.636, 2.36, -14.099], [7.797, 7.725, -13.997], [5.442, 0.284, -13.818], [5.079, 5.965, -13.789], [1.713, 0.093, -13.128], [1.881, 8.255, -11.939], [3.878, 9.702, -11.892], [5.699, 8.115, -11.882], [0.133, 4.387, -11.914], [6.075, 2.756, -11.849], [7.573, 9.679, -11.768], [4.119, 4.165, -11.74], [2.009, 2.743, -11.734], [3.963, 11.044, -9.87], [1.963, 6.985, -9.86], [5.919, 1.392, -9.846], [7.848, 5.597, -9.841], [1.974, 1.317, -9.796], [7.811, 11.02, -9.802], [5.861, 6.941, -9.782], [3.919, 5.554, -9.797], [5.877, 2.773, -7.873], [1.995, 8.316, -7.858], [1.943, 2.758, -7.856], [5.888, 8.32, -7.832], [7.838, 4.171, -7.888], [3.944, 9.722, -7.85], [3.905, 4.15, -7.851], [0.024, 9.678, -7.816], [0.0, 0.002, -5.879], [0.004, 5.535, -5.897], [3.926, 0.008, -5.884], [3.919, 5.533, -5.885], [5.883, 6.922, -5.88], [5.886, 1.398, -5.894], [1.968, 6.928, -5.889], [1.959, 1.387, -5.881], [1.96, 2.772, -3.921], [1.96, 8.317, -3.921], [5.881, 2.772, -3.921], [5.881, 8.317, -3.921], [0.0, 9.703, -3.921], [0.0, 4.158, -3.921], [3.921, 9.703, -3.921], [3.921, 4.158, -3.921], [3.921, 5.545, -1.96], [3.921, 0.0, -1.96], [0.0, 5.545, -1.96], [0.0, 0.0, -1.96], [1.96, 1.386, -1.96], [1.96, 6.931, -1.96], [5.881, 1.386, -1.96], [5.881, 6.931, -1.96], [5.881, 8.317, 0.0], [5.881, 2.772, 0.0], [1.96, 8.317, 0.0], [1.96, 2.772, 0.0], [3.921, 4.158, 0.0], [3.921, 9.703, 0.0], [0.0, 4.158, 0.0], [0.0, 9.703, 0.0], [0.0, 0.0, 1.96], [0.0, 5.545, 1.96], [3.921, 0.0, 1.96], [3.921, 5.545, 1.96], [5.881, 6.931, 1.96], [5.881, 1.386, 1.96], [1.96, 6.931, 1.96], [1.96, 1.386, 1.96], [1.96, 2.772, 3.921], [1.96, 8.317, 3.921], [5.881, 2.772, 3.921], [5.881, 8.317, 3.921], [0.0, 9.703, 3.921], [0.0, 4.158, 3.921], [3.921, 9.703, 3.921], [3.921, 4.158, 3.921], [3.918, 5.548, 5.888], [3.915, -0.017, 5.897], [-0.008, 5.549, 5.886], [0.002, -0.002, 5.875], [1.962, 1.385, 5.882], [1.959, 6.935, 5.896], [5.874, 1.371, 5.868], [5.88, 6.942, 5.898], [0.022, 9.693, 7.826], [3.912, 4.152, 7.846], [7.808, 4.158, 7.848], [3.922, 9.69, 7.872], [1.937, 2.785, 7.834], [5.858, 2.752, 7.821], [5.892, 8.311, 7.887], [1.971, 8.29, 7.888], [-0.008, 11.103, 9.777], [5.834, 1.375, 9.791], [-0.003, 5.537, 9.825], [3.926, 5.528, 9.817], [1.978, 1.429, 9.808], [3.865, 11.053, 9.856], [5.864, 6.93, 9.865], [1.954, 6.91, 9.866], [7.812, 9.682, 11.683], [5.957, 2.777, 11.773], [0.175, 4.182, 11.802], [2.297, 2.808, 11.806], [5.743, 8.334, 11.846], [3.742, 9.686, 11.844], [4.118, 4.403, 11.932], [1.848, 8.059, 12.007], [0.311, 1.275, 13.005], [1.982, 5.37, 13.926], [4.394, 1.704, 14.026], [4.802, 6.954, 14.047], [2.4, 10.425, 14.166], [7.405, 8.947, 14.33], [6.958, 3.826, 14.408], [1.848, 2.576, 15.723], [7.02, 0.678, 15.86], [2.099, 7.956, 15.885], [4.431, 4.333, 15.88], [4.694, 9.861, 15.879], [7.285, 6.282, 15.913], [7.239, 9.009, 17.559], [1.97, 5.262, 17.48], [4.54, 1.594, 17.438], [4.648, 7.102, 17.516], [7.166, 3.447, 17.591], [1.928, 10.869, 17.402], [4.563, 4.35, 19.166], [7.177, 0.668, 19.159], [2.002, 8.072, 19.115], [7.22, 6.22, 19.168], [1.964, 2.506, 19.118], [4.571, 9.936, 19.09], [4.586, 7.144, 20.809], [7.186, 3.435, 20.847], [1.97, 10.826, 20.775], [1.967, 5.285, 20.784], [4.569, 1.594, 20.792], [7.203, 8.982, 20.797], [1.925, 2.508, 22.467], [4.612, 9.911, 22.446], [7.2, 6.221, 22.489], [4.538, 4.368, 22.5], [7.181, 0.647, 22.504], [1.968, 8.048, 22.444], [1.936, 5.269, 24.085], [4.548, 1.631, 24.056], [7.255, 8.953, 24.123], [7.126, 3.461, 24.152], [2.026, 10.813, 24.099], [4.572, 7.136, 24.098]]}, "structure_relaxed_in_r2scan": {"lattice_angstrom": [[7.841, 0.0, 0.0], [0.0, 11.089, 0.0], [1.917, -2.531, 41.402]], "species": ["In", "In", "In", "In", "In", "In", "Y", "In", "Y", "Y", "In", "Y", "Si", "Ge", "Si", "Ge", "Si", "Ge", "Ge", "Si", "Si", "Ge", "Ge", "Si", "Ge", "Si", "Ge", "Si", "Si", "Si", "Si", "Si", "Ge", "Ge", "Ge", "Ge", "Si", "Si", "Si", "Si", "Ge", "Ge", "Ge", "Ge", "Si", "Si", "Si", "Si", "Ge", "Ge", "Ge", "Ge", "Si", "Si", "Si", "Si", "Ge", "Ge", "Ge", "Ge", "Si", "Si", "Si", "Si", "Ge", "Ge", "Ge", "Ge", "Si", "Si", "Si", "Si", "Ge", "Ge", "Ge", "Ge", "Si", "Si", "Si", "Si", "Ge", "Ge", "Ge", "Ge", "Si", "Si", "Si", "Si", "Ge", "Ge", "Ge", "Ge", "Ge", "Ge", "Ge", "Ge", "Si", "Si", "Si", "Si", "Si", "Ge", "Si", "Si", "Ge", "Si", "Ge", "Ge", "Ge", "Si", "Ge", "Si", "Si", "Ge", "Ge", "Si", "Y", "Y", "Y", "In", "In", "Y", "In", "In", "In", "In", "In", "In", "In", "In", "In", "In", "Y", "Y", "Y", "In", "In", "In", "In", "In", "In", "In", "In", "In", "Y", "Y", "Y", "In", "In", "In", "In", "In", "In", "In", "In", "In", "Y", "Y", "Y"], "cartesian_positions_angstrom": [[0.072, 10.498, -15.691], [2.824, 1.282, -15.721], [5.222, 8.803, -15.627], [5.219, 3.16, -15.664], [7.783, 5.046, -15.589], [2.642, 7.037, -15.408], [2.534, 4.073, -14.227], [7.716, 2.338, -14.112], [7.772, 7.741, -13.983], [5.434, 0.336, -13.88], [5.084, 5.977, -13.76], [1.75, 0.096, -13.041], [1.893, 8.287, -11.934], [3.921, 9.713, -11.877], [5.715, 8.113, -11.826], [0.045, 4.414, -11.915], [6.04, 2.707, -11.871], [7.55, 9.707, -11.786], [4.094, 4.152, -11.748], [1.949, 2.825, -11.743], [3.963, 11.044, -9.851], [1.964, 6.984, -9.874], [5.914, 1.391, -9.84], [7.846, 5.597, -9.826], [1.973, 1.336, -9.829], [7.808, 11.027, -9.792], [5.853, 6.919, -9.752], [3.909, 5.536, -9.799], [5.874, 2.776, -7.869], [1.99, 8.311, -7.861], [1.935, 2.75, -7.86], [5.876, 8.328, -7.824], [7.835, 4.17, -7.881], [3.928, 9.727, -7.837], [3.895, 4.142, -7.851], [0.021, 9.677, -7.819], [-0.003, 0.001, -5.879], [0.006, 5.538, -5.894], [3.922, 0.012, -5.876], [3.915, 5.532, -5.885], [5.88, 6.921, -5.88], [5.883, 1.398, -5.894], [1.965, 6.93, -5.891], [1.954, 1.385, -5.882], [1.96, 2.772, -3.921], [1.96, 8.317, -3.921], [5.881, 2.772, -3.921], [5.881, 8.317, -3.921], [0.0, 9.703, -3.921], [0.0, 4.158, -3.921], [3.921, 9.703, -3.921], [3.921, 4.158, -3.921], [3.921, 5.545, -1.96], [3.921, 0.0, -1.96], [0.0, 5.545, -1.96], [0.0, 0.0, -1.96], [1.96, 1.386, -1.96], [1.96, 6.931, -1.96], [5.881, 1.386, -1.96], [5.881, 6.931, -1.96], [5.881, 8.317, 0.0], [5.881, 2.772, 0.0], [1.96, 8.317, 0.0], [1.96, 2.772, 0.0], [3.921, 4.158, 0.0], [3.921, 9.703, 0.0], [0.0, 4.158, 0.0], [0.0, 9.703, 0.0], [0.0, 0.0, 1.96], [0.0, 5.545, 1.96], [3.921, 0.0, 1.96], [3.921, 5.545, 1.96], [5.881, 6.931, 1.96], [5.881, 1.386, 1.96], [1.96, 6.931, 1.96], [1.96, 1.386, 1.96], [1.96, 2.772, 3.921], [1.96, 8.317, 3.921], [5.881, 2.772, 3.921], [5.881, 8.317, 3.921], [0.0, 9.703, 3.921], [0.0, 4.158, 3.921], [3.921, 9.703, 3.921], [3.921, 4.158, 3.921], [3.922, 5.54, 5.888], [3.919, -0.013, 5.897], [-0.009, 5.544, 5.887], [0.003, -0.001, 5.872], [1.961, 1.383, 5.88], [1.958, 6.927, 5.89], [5.877, 1.371, 5.871], [5.879, 6.937, 5.897], [0.018, 9.688, 7.818], [3.927, 4.132, 7.838], [7.81, 4.153, 7.847], [3.929, 9.693, 7.873], [1.939, 2.784, 7.828], [5.876, 2.732, 7.837], [5.892, 8.308, 7.883], [1.976, 8.297, 7.868], [0.004, 11.073, 9.78], [5.84, 1.362, 9.829], [0.008, 5.548, 9.803], [3.928, 5.524, 9.781], [1.986, 1.418, 9.793], [3.868, 11.042, 9.872], [5.861, 6.927, 9.863], [1.97, 6.908, 9.83], [7.845, 9.576, 11.665], [5.911, 2.844, 11.759], [0.172, 4.201, 11.795], [2.267, 2.799, 11.792], [5.725, 8.332, 11.834], [3.704, 9.691, 11.872], [4.047, 4.42, 11.916], [1.886, 7.994, 11.986], [0.212, 1.226, 12.735], [1.989, 5.443, 13.977], [4.429, 1.711, 14.062], [4.77, 7.031, 14.055], [2.294, 10.544, 14.229], [7.36, 8.977, 14.345], [7.022, 3.79, 14.399], [1.866, 2.522, 15.705], [7.1, 0.683, 15.824], [2.085, 8.034, 15.862], [4.451, 4.371, 15.829], [4.679, 9.901, 15.825], [7.27, 6.289, 15.894], [7.249, 9.029, 17.544], [1.974, 5.283, 17.485], [4.576, 1.616, 17.438], [4.622, 7.131, 17.499], [7.194, 3.47, 17.571], [1.976, 10.874, 17.509], [4.571, 4.362, 19.15], [7.184, 0.684, 19.154], [1.993, 8.074, 19.123], [7.205, 6.23, 19.159], [1.967, 2.522, 19.15], [4.594, 9.92, 19.118], [4.595, 7.159, 20.803], [7.198, 3.438, 20.853], [1.969, 10.828, 20.798], [1.968, 5.306, 20.795], [4.57, 1.594, 20.78], [7.212, 8.979, 20.8], [1.931, 2.524, 22.474], [4.608, 9.911, 22.451], [7.194, 6.204, 22.499], [4.562, 4.357, 22.505], [7.191, 0.664, 22.489], [1.97, 8.063, 22.46], [1.927, 5.293, 24.092], [4.557, 1.607, 24.045], [7.246, 8.955, 24.12], [7.155, 3.438, 24.211], [2.002, 10.84, 24.092], [4.559, 7.108, 24.075]]}}], "notes_on_the_results": {"notes": ["the search could add or remove atoms at the chemical potentials given, as if from a reservoir, and the interface energy includes what that gained; had the two crystals been their only source, with pure elements left over, the same cells would give 1.09 J/m², or less if those elements reacted in turn"]}, "run_times": ["structure search with the learned potential PET-MAD, 2 runs (113 to 159 atoms): 516 to 662 s each on 16 vCPUs (AMD EPYC).", "r²SCAN relaxation in our DFT code (159 atoms): 242 s on 16 vCPUs (AMD EPYC).", "r²SCAN single point in our DFT code (159 atoms): 577 s on 16 vCPUs (AMD EPYC)."]}